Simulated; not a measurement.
{"formula": "Sr4ZnGa", "space_group": "P-1", "property": "Bader charges", "method": {"name": "r²SCAN, with Bader's analysis of the density", "program": "our DFT code", "known_error": "In our tests on over 100 crystals, our DFT code's and VASP's mean charges of an element differed by 0.01 e in the median, and by about 0.3 e at most, in perchlorates, where our DFT code's match a calculation with all the electrons."}, "notes": ["Sites are numbered by element in the order of the structure's list, and are given only where an element's atoms differ by 0.05 e or more.", "A Bader charge is not an oxidation state: in a salt it's usually smaller, and in an alloy it also counts how the atoms share the space.", "Our own script averages the atoms' charges, and gives any maximum of the density on a bond between two like atoms of a non-metal or metalloid to those atoms.", "The remaining notes are on the crystal's structure and ground state.", "r²SCAN can give a metal moments that are too large, or that the real one lacks, and can choose the wrong order."], "caution": "Some of these results are doubtful; see the notes after them.", "structure": {"cell": {"a": 7.172, "b": 8.595, "c": 8.659, "alpha": 111.07, "beta": 98.04, "gamma": 105}, "sites": [["Sr", "2i", 0.0122, 0.3466, 0.2634], ["Sr", "2i", 0.2012, 0.8771, 0.3292], ["Sr", "2i", 0.3708, 0.1511, 0.9558], ["Sr", "2i", 0.4113, 0.4092, 0.6686], ["Zn", "2i", 0.1794, 0.4942, 0.9931], ["Ga", "2i", 0.4077, 0.7868, 0.6496]], "relaxed_in": "r²SCAN", "starting_structure": "a calculated one from the Alexandria database"}, "values": {"mean_charges_e": null}, "ground_state": {"method": "r²SCAN", "program": "our DFT code", "energy_above_hull_meV_per_atom": 41, "magnetic_order": "antiferromagnetic"}, "notes_on_the_results": {"notes": ["A run for this analysis departs from the ground state's: a moment differs by 0.16 μB. So one of the two isn't converged, or they are in different states. For that reason its figures, which follow, don't count as the crystal's values.", "Bader charges, in e, as each element's mean: Sr +1.08, Zn −1.69 and Ga −2.61.", "Where an element's atoms differ, their charges by site are: Sr1 +1.08, Sr2 +1.20, Sr3 +1.04 and Sr4 +0.99.", "The atoms' regions have mean volumes, in Å³, of: Sr 29.8, Zn 47.8 and Ga 65.3.", "The remaining notes are on the crystal's structure and ground state.", "The crystal's relaxation began in space group C2/c with 12 atoms in the primitive cell, and didn't keep that symmetry.", "Another structure of this formula, one from Alexandria in space group P4/mmm, lies 22 meV per atom below the crystal.", "Against the structure on which the magnetic orders were first compared, the lowest one's relaxation strains the crystal by up to 8.0% and shifts atoms by up to 0.50 Å."]}, "run_times": {"this_property": ["Our DFT code, r²SCAN single point with Bader charges (24 atoms, 128 k-points, spin-polarised): 33 min on 32 vCPUs (Intel Xeon)."]}}